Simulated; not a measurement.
{"formula": "Ga4V2O9", "space_group": "P-3c1", "property": "phonon spectrum", "method": {"name": "harmonic phonons by finite displacements in r²SCAN+U", "program": "The DFT code for the forces and phonopy 4.13 for the interpolation, with our own scripts for the force constants and sums", "known_error": "In our tests of r²SCAN on magnetic insulators, mostly with a U, the highest optical frequency at Γ, without any longitudinal shift, was typically 1% from the measured one and at worst 35% (17 crystals), and the entropy, which lacks the spins' part, up to 22% too low (4)."}, "notes": ["The force constants are from frozen waves at 6 distinct wavevectors, on a superlattice that is at least 10 Å across. One 10.5 Å across wasn't run, since it might have passed our limits on one calculation's memory, time or number of runs.", "Its magnetic state has less symmetry than its space group, as has any distortion that comes with it, which can split modes, and where it makes two kinds of one named point, the softer is listed.", "The LO–TO splitting is from Born charges and ε∞ found by perturbation theory with PBEsol+U, on the crystal as relaxed in PBEsol+U, with a U of 2.4 eV on V, so the longitudinal modes and the highest frequency are less sure than the rest.", "The sums over the modes are given whether or not the crystal survives to each temperature, and leave out anharmonicity, thermal expansion and the spins' part.", "An instability between the calculated wavevectors could be missed, as could a weak one to a uniform strain.", "The Debye temperature is that of a Debye spectrum with the same mean frequency, and can lie far from the usual one, which rests on the sound waves.", "The dispersion's lines are in the reciprocal axes of the conventional cell, and run from Γ up to the wave that doubles the primitive cell. A point with * is interpolated, which is least sure for the lowest branches, and can make a real mode imaginary. At ζ = 0 the longitudinal modes have their shift for that direction. The moments make some equivalent directions unlike. Each line is only one of those, and its indices don't say which.", "The remaining notes are on the crystal's structure and ground state.", "In our tests on oxides, the gap in r²SCAN with a U missed measured ones by 0.5 eV on average, and was about as often too wide as too narrow.", "r²SCAN+U can choose the wrong magnetic order, or give one to a crystal that really has none."], "structure": {"cell": {"a": 5.019, "c": 13.554}, "sites": [["Ga", "4d", "1/3", "2/3", 0.0218], ["Ga", "4d", "1/3", "2/3", 0.3132], ["V", "4c", 0, 0, 0.146], ["O", "6f", 0.3072, 0, 0.25], ["O", "12g", 0.0292, 0.3674, 0.9174]], "relaxed_in": "r²SCAN+U (U = 1 eV on V)", "starting_structure": "a calculated one from the Alexandria database"}, "values": {"has_imaginary_modes": false, "highest_frequency_cm-1": 707, "optical_frequencies_at_gamma_cm-1": [74, 80, 85, 87, 151, 152, 159, 160, 160, 162, 170, 182, 196, 198, 201, 207, 208, 216, 232, 234, 236, 237, 247, 249, 275, 276, 286, 286, 288, 294, 298, 298, 302, 304, 312, 312, 314, 316, 335, 335, 355, 356, 356, 365, 365, 369, 386, 387, 393, 393, 398, 398, 411, 411, 415, 427, 435, 461, 462, 471, 471, 472, 472, 525, 526, 526, 545, 547, 553, 553, 558, 576, 577, 601, 603, 609, 609, 619, 626, 627, 647, 647, 683, 684, 696, 705, 706], "frequencies_at_zone_boundary_cm-1": {"A": [42, 42, 44, 44, 92, 92, 115, 115, 122, 122, 164, 164, 186, 186, 193, 193, 195, 195, 216, 216, 223, 223, 223, 223, 260, 260, 262, 262, 265, 265, 291, 291, 291, 291, 309, 309, 310, 310, 328, 328, 328, 328, 359, 359, 362, 362, 363, 363, 389, 389, 389, 389, 406, 406, 406, 406, 417, 417, 435, 435, 463, 463, 471, 471, 471, 471, 530, 530, 531, 531, 563, 563, 583, 583, 584, 584, 590, 590, 613, 613, 640, 640, 640, 640, 684, 684, 697, 697, 706, 706], "M": [77, 119, 126, 135, 136, 136, 138, 140, 151, 157, 158, 158, 165, 166, 176, 191, 195, 205, 205, 220, 221, 224, 232, 241, 258, 263, 274, 277, 279, 280, 290, 290, 292, 296, 302, 309, 315, 318, 321, 324, 339, 340, 342, 344, 346, 348, 350, 369, 373, 377, 379, 384, 393, 398, 406, 416, 424, 433, 438, 455, 461, 466, 474, 477, 488, 488, 511, 512, 514, 522, 539, 542, 542, 561, 572, 572, 580, 585, 621, 649, 651, 653, 664, 665, 675, 677, 688, 692, 700, 705], "L": [107, 107, 125, 125, 135, 135, 144, 144, 151, 151, 163, 163, 165, 165, 177, 177, 201, 201, 215, 215, 225, 225, 241, 241, 260, 260, 270, 270, 281, 281, 284, 284, 294, 294, 305, 305, 320, 320, 327, 327, 334, 334, 341, 341, 351, 351, 364, 364, 370, 370, 386, 386, 392, 392, 417, 417, 422, 422, 439, 439, 462, 462, 474, 474, 502, 502, 510, 510, 518, 518, 531, 531, 562, 562, 572, 572, 578, 578, 632, 632, 653, 653, 668, 668, 674, 674, 691, 691, 702, 702]}, "dispersion_cm-1": {"(ζ, 0, 0)": {"ζ = 0": [0, 0, 0, 75, 84, 85, 87, 151, 156, 159, 160, 160, 162, 170, 182, 196, 201, 201, 207, 208, 231, 232, 234, 237, 242, 247, 249, 276, 286, 286, 288, 294, 297, 298, 302, 303, 305, 312, 312, 314, 316, 335, 339, 355, 356, 356, 365, 365, 369, 387, 388, 393, 393, 398, 398, 411, 415, 427, 435, 440, 461, 462, 471, 471, 472, 525, 526, 526, 545, 547, 550, 553, 558, 576, 577, 601, 603, 605, 609, 619, 626, 627, 647, 647, 681, 683, 684, 696, 705, 706], "ζ = 1/4*": [67, 69, 99, 111, 120, 124, 138, 144, 153, 154, 158, 162, 176, 180, 182, 192, 197, 202, 207, 210, 211, 228, 228, 234, 250, 262, 262, 273, 280, 283, 286, 290, 298, 298, 300, 305, 315, 315, 322, 327, 328, 337, 343, 347, 357, 360, 365, 371, 371, 380, 382, 384, 401, 401, 404, 408, 410, 430, 437, 458, 459, 469, 476, 476, 493, 498, 506, 509, 518, 535, 535, 551, 561, 564, 577, 580, 589, 596, 613, 634, 634, 648, 650, 661, 677, 684, 688, 698, 701, 703], "ζ = 1/2": [103, 119, 129, 135, 138, 138, 140, 140, 153, 156, 158, 159, 166, 166, 176, 191, 194, 204, 205, 220, 221, 231, 231, 241, 258, 263, 275, 277, 280, 283, 290, 291, 292, 296, 307, 311, 316, 319, 321, 324, 340, 340, 342, 345, 348, 349, 350, 369, 373, 377, 379, 384, 393, 398, 406, 416, 425, 433, 438, 455, 460, 467, 475, 477, 488, 489, 511, 512, 514, 522, 539, 542, 542, 561, 572, 572, 580, 585, 621, 649, 650, 653, 664, 665, 675, 677, 686, 692, 700, 706]}, "(ζ, ζ, 0)": {"ζ = 0": [0, 0, 0, 78, 83, 85, 87, 152, 156, 159, 160, 160, 162, 170, 182, 196, 201, 207, 208, 210, 229, 232, 235, 237, 239, 247, 249, 276, 286, 286, 288, 294, 297, 298, 302, 303, 304, 312, 312, 314, 316, 335, 339, 355, 356, 356, 365, 365, 369, 387, 388, 393, 393, 398, 398, 411, 415, 427, 435, 440, 461, 462, 471, 472, 472, 525, 526, 526, 545, 547, 549, 553, 558, 576, 577, 601, 603, 604, 609, 619, 626, 627, 647, 647, 680, 683, 684, 696, 705, 706], "ζ = 1/3*": [86, 99, 121, 126, 132, 139, 140, 145, 152, 153, 163, 167, 172, 173, 175, 192, 192, 199, 212, 212, 217, 225, 226, 244, 271, 275, 280, 281, 282, 282, 297, 300, 301, 312, 312, 314, 316, 316, 329, 329, 333, 333, 334, 341, 343, 348, 352, 365, 368, 374, 374, 375, 407, 408, 416, 419, 425, 426, 432, 433, 453, 464, 473, 483, 484, 485, 505, 505, 514, 535, 536, 543, 547, 563, 563, 571, 572, 573, 644, 644, 654, 657, 657, 680, 685, 686, 686, 687, 688, 700], "ζ = 1/2": [103, 119, 129, 135, 138, 138, 140, 140, 153, 156, 158, 159, 166, 166, 176, 191, 194, 204, 205, 220, 221, 231, 231, 241, 258, 263, 275, 277, 280, 283, 290, 291, 292, 296, 307, 311, 316, 319, 321, 324, 340, 340, 342, 345, 348, 349, 350, 369, 373, 377, 379, 384, 393, 398, 406, 416, 425, 433, 438, 455, 460, 467, 475, 477, 488, 489, 511, 512, 514, 522, 539, 542, 542, 561, 572, 572, 580, 585, 621, 649, 650, 653, 664, 665, 675, 677, 686, 692, 700, 706]}, "(0, 0, ζ)": {"ζ = 0": [0, 0, 0, 74, 80, 85, 87, 151, 152, 159, 160, 160, 162, 170, 187, 196, 198, 201, 207, 208, 216, 232, 234, 236, 237, 247, 249, 275, 276, 286, 286, 288, 297, 298, 302, 304, 312, 312, 314, 316, 335, 335, 355, 356, 356, 365, 365, 369, 386, 387, 393, 393, 398, 398, 411, 411, 415, 420, 427, 435, 461, 464, 471, 471, 472, 472, 526, 526, 545, 547, 553, 553, 558, 576, 577, 601, 603, 609, 609, 619, 626, 627, 647, 647, 676, 683, 685, 696, 705, 706], "ζ = 1/4*": [22, 22, 48, 62, 63, 99, 101, 132, 136, 139, 162, 165, 174, 179, 188, 198, 199, 199, 208, 212, 218, 228, 230, 230, 246, 253, 253, 269, 271, 281, 288, 288, 296, 296, 304, 304, 312, 313, 319, 320, 334, 334, 356, 357, 359, 363, 364, 367, 387, 387, 392, 392, 401, 401, 409, 410, 415, 419, 430, 436, 462, 463, 470, 470, 472, 472, 526, 527, 536, 538, 559, 566, 567, 570, 583, 597, 600, 600, 608, 617, 632, 633, 645, 645, 682, 683, 687, 697, 705, 707], "ζ = 1/2": [42, 42, 44, 44, 92, 92, 115, 115, 122, 122, 164, 164, 186, 186, 193, 193, 195, 195, 216, 216, 223, 223, 223, 223, 260, 260, 262, 262, 265, 265, 291, 291, 291, 291, 309, 309, 310, 310, 328, 328, 328, 328, 359, 359, 362, 362, 363, 363, 389, 389, 389, 389, 406, 406, 406, 406, 417, 417, 435, 435, 463, 463, 471, 471, 471, 471, 530, 530, 531, 531, 563, 563, 583, 583, 584, 584, 590, 590, 613, 613, 640, 640, 640, 640, 684, 684, 697, 697, 706, 706]}}, "density_of_states": {"bin_width_cm-1": 40, "percent_of_modes": [0, 1, 3, 8, 7, 7, 5, 11, 9, 8, 6, 6, 5, 5, 6, 2, 6, 5]}, "mean_frequency_cm-1": 376, "mean_frequency_by_element_cm-1": {"Ga": 227, "V": 301, "O": 459}, "debye_temperature_of_the_mean_frequency_K": 721, "widest_gap_cm-1": 0, "zero_point_energy_meV_per_atom": 69.9, "vibrational_free_energy_meV_per_atom": {"50 K": 70, "100 K": 69, "200 K": 62, "298 K": 48, "600 K": -30, "1000 K": -188}, "vibrational_entropy_J_per_K_mol_atoms": {"50 K": 0.6, "100 K": 3.1, "200 K": 10.2, "298 K": 16.8, "600 K": 31.7, "1000 K": 43.8}, "isochoric_heat_capacity_J_per_K_mol_atoms": {"50 K": 1.7, "100 K": 6.3, "200 K": 14.4, "298 K": 18.7, "600 K": 23.1, "1000 K": 24.2}, "isochoric_specific_heat_at_298_K_J_per_g_K": 0.536, "mean_on_site_force_constant_N_per_m": {"Ga": 260, "V": 320, "O": 220}, "rms_displacement_along_one_axis_at_298_K_Å": {"Ga": 0.064, "V": 0.061, "O": 0.072}, "rms_displacement_along_one_axis_at_0_K_Å": {"Ga": 0.036, "V": 0.037, "O": 0.052}, "rms_displacement_by_axis_at_298_K_Å": {"Ga": {"c": 0.066, "perpendicular to c": 0.063}, "V": {"c": 0.059, "perpendicular to c": 0.062}, "O": {"c": 0.074, "perpendicular to c": 0.071}}}, "ground_state": {"method": "r²SCAN+U", "program": "dft", "energy_above_hull_meV_per_atom": 41, "magnetic_order": "antiferromagnetic"}, "notes_on_the_results": {"notes": ["The optical frequencies at Γ are without the shift of the longitudinal modes, which takes none above the highest.", "The zone's boundary is listed only where a wave doubles the cell. The softest mode there has 53% of its kinetic energy on Ga, 27% on O and 20% on V, and moves the atoms mostly perpendicular to c.", "The spectrum has no gap wider than 6 cm⁻¹.", "The forces are those of its calculated antiferromagnetic order at 0 K."]}, "run_times": {"this_property": ["r²SCAN+U single point, 206 runs (spin-polarised): from 1.7 min (60 atoms, 36 k-points) to 9.6 min (120 atoms, 18 k-points) on 16 vCPUs, summing to 17 h.", "PBEsol+U single point, 3 runs (60 atoms, spin-polarised): from 21 s (16 k-points) to 75 s (60 k-points) on 16 vCPUs (AMD EPYC), summing to 2.0 min.", "PBEsol+U search for the lowest filling of the orbitals (60 atoms, 6 k-points, spin-polarised, light settings): 1.8 min on 16 vCPUs (AMD EPYC).", "PBEsol+U relaxation (60 atoms, 36 k-points, spin-polarised, 12 steps): 2.5 min on 16 vCPUs (AMD EPYC).", "PBEsol+U single point with band energies, 2 runs (60 atoms, 60 k-points, spin-polarised): 52 s (bands at 10 k-points) and 2.1 min (bands at 56 k-points) on 16 vCPUs (AMD EPYC).", "PBEsol+U DFPT permittivity and Born charges with their ground state (60 atoms, 36 k-points, 144-point k-mesh for the field's response in a reduced basis, spin-polarised): 14 min on 32 vCPUs (AMD EPYC).", "phonopy, phonon spectrum and thermal properties from given force constants (30 atoms): 21 s on 4 vCPUs (AMD EPYC).", "phonopy, phonon density of states from given force constants (30 atoms): 10 s on 4 vCPUs (AMD EPYC).", "phonopy, phonon dispersion from given force constants (30 atoms): 2 s on 4 vCPUs (AMD EPYC).", "Together these used 289 vCPU-hours."]}}